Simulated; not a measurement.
{"formula": "TiNiSn", "space_group": "F-43m", "property": "the elastic constants, and the bulk, shear and Young's moduli", "method": {"name": "small strains, starting from the crystal as relaxed in r²SCAN+rVV10", "program": "our DFT code", "run_in": "r²SCAN+rVV10", "as_run": ["Our DFT code strained the relaxed crystal, in r²SCAN+rVV10."], "in_general": "The cell is strained slightly along each independent direction, its atoms are relaxed, and the elastic constants are read from the stresses, in the ground state's own method and magnetic order. The moduli are Hill's means for a dense polycrystal at 0 K. They say how a perfect crystal gives at first, and nothing of when it yields or breaks. Our DFT code, VASP or ABINIT gives the forces and stresses, and our own scripts fit the constants to them. Outside our DFT code they also relax the atoms, and they correct VASP's stress for its cutoff."}, "notes": ["Our DFT code strained the relaxed crystal, in r²SCAN+rVV10."], "structure": {"cell": {"a": 5.887}, "sites": [["Ti", "4a", 0, 0, 0], ["Ni", "4c", 0.25, 0.25, 0.25], ["Sn", "4b", 0.5, 0.5, 0.5]], "relaxed_in": "r²SCAN+rVV10", "starting_structure": "a calculated one from the Materials Project"}, "values": {"bulk_modulus_in_GPa": 141, "shear_modulus_in_GPa": 78, "Young's_modulus_in_GPa": 198}, "notes_on_the_results": {"notes": ["Elastic constants in GPa (atoms relaxed under strains of about 1%): C₁₁ = 254, C₁₂ = 84.8, C₄₄ = 74.4.", "A polycrystal, by Hill's mean: bulk modulus 141 GPa, shear modulus 78.3 GPa, Young's modulus 198 GPa, Poisson's ratio 0.27."]}, "run_times": {"this_calculation": ["Our DFT code, r²SCAN+rVV10 relaxation in a fixed cell for the elastic constants, 2 runs (3 atoms, 1,024 k-points, 5 steps): 44 s each on 4 vCPUs (AMD EPYC)."]}}